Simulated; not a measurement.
{"formula": "Y3PdZn3Si2", "space_group": "P-62m", "property": "optical response and colour of a metal", "method": {"name": "r²SCAN", "program": "dft", "known_error": "In our tests on 21 metals, its reflectance near 633 nm missed the measured one by 4 percentage points in the median, but by 19 to 28 in copper, TiN and AuAl₂, and in an earlier test by 38 in VN."}, "notes": ["The spectrum is that of independent particles, without local fields or spin–orbit coupling. The free electrons' damping isn't calculated, but taken as 0.1 eV. The transitions between bands are smeared by 0.1 eV, and their lifetimes, which would smooth peaks and dips, are left out.", "A reflectance is a flat surface's at normal incidence, and the colour is that of its mirror reflection in daylight. They and ε are means over polarisations. The film is free-standing and has that mean ε, and the sunlight is AM1.5G. The sphere is far smaller than the wavelength, and a value for a range is a mean over photon energy.", "The lowest plasmon is taken as the first energy at which ε₁ rises through zero with an ε₂ under 2, or under 5 if that zero is sharp. The strongest peak of energy loss can lie far higher. Over 8 eV ε₁ often grazes zero, so the plasmon can be many eV wide, and another zero could have counted. Its energy hasn't been tested against measurement."], "values": {"unscreened_plasma_energy_of_free_electrons_eV": 2.83, "least_unscreened_plasma_energy_over_polarisations_eV": 2.6, "polarisation_of_plasmon_and_onset": "along c", "lowest_plasmon_eV": 14.25, "interband_onset_eV": null, "reflectance_percent": {"450 nm": 49, "550 nm": 46, "633 nm": 49, "650 nm": 49}, "permittivity_at_633_nm": {"ε1": 6.6, "ε2": 19}, "interband_ε2": {"0.5 eV": 22, "0.75 eV": 32, "1 eV": 26, "1.25 eV": 21, "1.5 eV": 17, "2 eV": 18, "3 eV": 15, "5 eV": 8.7}, "colour_CIELAB": {"L*": 74, "a*": 3, "b*": -2, "C*": 3}, "sunlight_absorbed_by_an_opaque_piece_percent": 50, "daylight_through_a_10_nm_film_percent": 25, "width_of_hyperbolic_range_eV": 0.0, "absorption_of_a_small_sphere_in_water_um2_per_um3": {"400 to 700 nm": 12, "700 to 1350 nm": 5.6}, "mean_interband_ε2_from_800_to_2500_nm": 25}, "structure": {"cell": {"a": 6.874, "c": 4.22}, "sites": [["Y", "3f", 0.4151, 0, 0], ["Pd", "1a", 0, 0, 0], ["Zn", "3g", 0.7587, 0, 0.5], ["Si", "2d", "1/3", "2/3", 0.5]], "relaxed_in": "r²SCAN", "starting_structure": "a guess, made by putting other elements into another crystal's structure, and relaxing or resizing it with learned potentials"}, "ground_state": {"method": "r²SCAN", "program": "dft", "energy_above_hull_meV_per_atom": 0, "magnetic_order": "none"}, "notes_on_the_results": {"notes": ["The free electrons' plasma energy is 2.83 eV (2.6 across c and 3.3 along c). The plasmon is given for light polarised along c, where the crystal conducts best. That polarisation's ε₁ first rises through zero at 0.64 eV, but with an ε₂ of 17 that is too damped to count as a plasmon. The lowest zero that is sharp, or has little loss, is the plasmon at 14.25 eV.", "Up to 8 eV, the mean ε₂ of the transitions between bands has a local peak of 32 at 0.8 eV. For light polarised along c, the ε₂ of the transitions between bands is already over 1 at 0.3 eV, the lowest energy that is looked at, so no onset is given. A clear window, in which it stays under 1 just above the plasmon, is looked for only where the plasmon lies under 5 eV.", "The absorption of a small sphere of it in water has no strong, clear peak between 0.5 and 5 eV, but rises to 60 μm² per μm³ by 5 eV. The sphere's plasmon needs ε₁ near −3.5 and a small ε₂.", "From 2.70 eV to 3.33 eV, ε₁ is negative for one polarisation and positive for another, and that is the widest of several such stretches. But to count as hyperbolic it has to be larger in size than ε₂ in both, and no such range is 0.05 eV wide. Within that stretch it comes nearest at 3.08 eV, where ε is −4.2 + 15i across c and 12 + 14i along c."]}, "run_times": {"this_property": ["r²SCAN single point with independent-particle optics (9 atoms, 490 k-points, 119 bands, k·p interpolation between the k-points): 76 s on 4 vCPUs (AMD EPYC)."]}}